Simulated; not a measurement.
{"formula": "KO4H4F", "space_group": "Pbca", "property": "orbital make-up of the electronic states", "method": {"name": "r²SCAN, with Löwdin's projections of the states", "program": "our DFT code", "known_error": "In our tests on 61 crystals, our DFT code and VASP agreed within 0.05 eV on a centre and 1 point on a share nine times in ten, but another choice of orbitals often changes a share by 10 to 60% of itself, and typically moves a centre by 0.1 eV, or by 0.3 for an early metal's d and 0.7 for a metal's p."}, "notes": ["Our DFT code projects the states on free atoms' orbitals, made orthogonal by Löwdin's method, and our own script averages over energy, so counts and shares are approximate.", "A shell's centre is the mean energy of the middle 80% of its filled states, over all its element's atoms, and its marks are the means around their 10% and 90% points. Its count includes its share of the bonds, so a formally empty shell has one too.", "What a shell has below the lowest energy that is counted, as in the 2s bands of N, O and F, is left out, so its count can be short.", "Energies are from the valence-band top, and states are counted down to −12 eV, or −17 for K 3p. A shell may have gaps between its marks, so its centre is a mean and needn't be a level. Weight in a distant band can pull a mark far out, and the centre too.", "The shares of the highest filled and the lowest empty state are means over any states that are degenerate with them. Those within 0.3 eV can differ, since a flatter band nearby can outweigh that state.", "The rest of the states lies in shells that aren't named, such as most elements' outer s, or in no orbital, as between the atoms. Most metals' empty p shells aren't projected on, so their neighbours' counts and shares take in part of that weight.", "The remaining notes are on the crystal's structure and ground state.", "The gap in r²SCAN is typically 20 to 30% too narrow, by our tests."], "values": {"filled_shells": {"K 3p": {"electrons_per_atom": 6.0, "centre_eV": -10.81, "lower_mark_eV": -10.9, "upper_mark_eV": -10.8}, "O 2p": {"electrons_per_atom": 4.5, "centre_eV": -3.45, "lower_mark_eV": -7.2, "upper_mark_eV": -0.3}, "H 1s": {"electrons_per_atom": 0.3, "centre_eV": -6.36, "lower_mark_eV": -7.6, "upper_mark_eV": -2.1}, "F 2p": {"electrons_per_atom": 5.7, "centre_eV": -2.37, "lower_mark_eV": -4.0, "upper_mark_eV": -1.5}}, "shares_within_0.3_eV_of_the_valence_band_top_percent": {"O 2p": 94, "F 2p": 3, "H 1s": 1, "the rest": 2}, "shares_within_0.3_eV_of_the_conduction_band_bottom_percent": {"O 2p": 71, "H 1s": 5, "F 2p": 1, "the rest": 23}, "shares_of_the_highest_filled_state_percent": {"O 2p": 95, "F 2p": 2, "H 1s": 1, "the rest": 2}, "shares_of_the_lowest_empty_state_percent": {"O 2p": 61, "H 1s": 5, "F 2p": 1, "the rest": 34}}, "structure": {"cell": {"a": 5.972, "b": 12.101, "c": 11.103}, "sites": [["K", "8c", 0.1924, 0.13, 0.0545], ["O", "8c", 0.114, 0.66, 0.6386], ["O", "8c", 0.1267, 0.1163, 0.3297], ["O", "8c", 0.2097, 0.0779, 0.6451], ["O", "8c", 0.2316, 0.5249, 0.367], ["H", "8c", 0.0749, 0.1257, 0.6352], ["H", "8c", 0.1058, 0.685, 0.7242], ["H", "8c", 0.2087, 0.0133, 0.7897], ["H", "8c", 0.2301, 0.1797, 0.3423], ["F", "8c", 0.1031, 0.7199, 0.8605]], "relaxed_in": "r²SCAN", "starting_structure": "a calculated one from the Materials Project"}, "ground_state": {"method": "r²SCAN", "program": "our DFT code", "energy_above_hull_meV_per_atom": 192, "magnetic_order": "none"}, "notes_on_the_results": {"notes": ["The highest energy at which K 3p holds most of the states is −10.75 eV, and the next band begins 3.10 eV above that.", "The remaining notes are on the crystal's structure and ground state.", "Another structure of this formula, one from the Materials Project in space group Pbca too but with its atoms arranged differently, lies 161 meV per atom below the crystal."]}, "run_times": {"this_property": ["Our DFT code, r²SCAN single point with density of states (80 atoms, 45 k-points, 250-point k-mesh for the density of states): 59 s on 16 vCPUs (AMD EPYC)."]}}